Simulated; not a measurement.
{"formula": "UB2", "space_group": "P6/mmm", "property": "relaxed structure and ground state", "method": {"name": "LDA", "program": "dft", "in_general": "The crystal is relaxed with density functional theory in a plane-wave PAW code, using LDA, the local density approximation, with spin. DFT starts from a learned potential's guess (PET-MAD or PET-OMat) where that lies near the starting structure, and from the starting structure too where the guess goes far. A few collinear magnetic orders are tried wherever a moment survives, and the relaxation keeps the starting symmetry unless such an order lowers it. All this is at 0 K, for perfectly ordered crystals, without zero-point energy, spin–orbit coupling, a Hubbard U or long-range dispersion forces.", "caveats": ["Spin–orbit coupling, which is left out, splits the 5f bands of uranium, and DFT can miss strong correlation in them, so the real states at the Fermi level may be quite different.", "Its PAW files were made for PBE, and in tests two programs' LDA formation energies typically differed by 0.01 eV per atom, and by 0.02 in oxides."]}, "notes": ["Uranium has no stable isotope, so this crystal is radioactive."], "values": {"volume_Å3_per_atom": 10.53, "density_g_per_cm3": 13.65, "formation_energy_eV_per_atom": -0.558, "band_gap_eV": 0.0, "magnetic_order": "none"}, "structure": {"cell": {"a": 3.027, "c": 3.979}, "sites": [["U", "1a", 0, 0, 0], ["B", "2d", "1/3", "2/3", 0.5]], "relaxed_in": "LDA", "starting_structure": "a measured one from the Crystallography Open Database", "before_relaxation": {"space_group": "P6/mmm", "cell": {"a": 3.13, "c": 3.989}, "sites": [["U", "1a", 0, 0, 0], ["B", "2d", "1/3", "2/3", 0.5]]}}, "measured": ["Measured at an unlisted temperature: a = 3.130 Å and c = 3.989 Å (Toth et al., Monatshefte für Chemie - Chemical Monthly, 1961; COD 1510847). The relaxed volume is 6.7% smaller."], "notes_on_the_results": {"notes": ["Relaxed UB₂: space group P6/mmm, 3 atoms in the primitive cell, 10.53 Å³ per atom, 13.65 g/cm³", "Neighbours: U has 12 B at 2.65 Å and 6 U at 3.03 Å. B has 3 B at 1.75 Å and 6 U at 2.65 Å.", "Formation energy: −0.558 eV per atom, from α-U (space group Cmcm) and α-rhombohedral B (space group R-3m).", "Magnetism: no moments. No lower state came from starting with parallel or opposed spins.", "Band gap (LDA): none, so it is a metal. The density of states at the Fermi level, averaged over about 0.1 eV, is 0.74 per eV per atom. Spin–orbit coupling, which is left out, splits the 5f bands of uranium, and DFT can miss strong correlation in them, so the real states at the Fermi level may be quite different."]}, "run_times": {"this_calculation": ["LDA single point, 10 runs: from 1 s (3 atoms, 1,296 k-points, light settings) to 8 s (6 atoms, 864 k-points, spin-polarised, light settings) on 4 vCPUs (AMD EPYC), summing to 35 s.", "LDA relaxation, 2 runs (3 atoms): 4 s (1,440 k-points, 5 steps) and 17 s (8,228 k-points, 6 steps) on 4 vCPUs (AMD EPYC).", "LDA single point with band energies (3 atoms, 1,690 k-points, bands at 486 k-points): 3 s on 4 vCPUs (AMD EPYC).", "Together these used 3.9 vCPU-minutes."]}}